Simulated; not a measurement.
{"formula": "CaLa3Se4", "space_group": "Cmmm", "property": "relaxed structure and formation energy", "method": {"name": "r²SCAN+rVV10", "program": "dft"}, "notes": ["A learned potential took the relaxation's first steps, and DFT finished it. No distortion of lower symmetry was looked for, except any that an order of spins or orbitals brings, so the crystal may be unstable against one.", "The hull is built from a list of measured and predicted phases of these elements, in the same method. Most of those were relaxed by a learned potential and then loosely by DFT, which in a few left the potential's cell as it was.", "The states at the Fermi level are averaged over about 0.1 eV.", "A label such as La1 counts that element's sites, in the structure's order.", "The formation energy is relative to fcc Ca, double hcp La and trigonal Se.", "Our list of phases has no other structure of this formula, so none was compared."], "values": {"formation_energy_eV_per_atom": -2.256, "energy_above_hull_meV_per_atom": 34, "cohesive_energy_eV_per_atom": 5.47, "band_gap_eV": 0.0, "states_at_fermi_level_per_eV_per_atom": 0.49, "unenhanced_sommerfeld_coefficient_mJ_per_K2_per_mol_of_atoms": 1.16, "density_g_per_cm3": 5.82, "volume_Å3_per_atom": 27.55, "magnetic_order": "none", "dimensions_of_bonding": 3, "is_polar": false, "nearest_neighbours_Å": {"Ca–Se": 2.96, "La–Se": 3.02}, "neighbours": {"Ca": "6 Se at 2.96 Å [CaSe₆ octahedron]", "La1": "6 Se (4 at 3.08 and 2 at 3.09 Å) [LaSe₆ octahedron]", "La2": "6 Se at 3.02 Å [LaSe₆ octahedron]", "Se1": "2 Ca at 2.96 Å and 4 La (2 at 3.02 and 2 at 3.08 Å)", "Se2": "1 Ca at 2.96 Å and 5 La (4 at 3.02 and 1 at 3.09 Å)"}, "lowest_mixture_of_other_formulas": [{"formula": "LaSe", "space_group": "Fm-3m", "share_of_atoms": 0.75, "formation_energy_eV_per_atom": -2.274, "structure_is_from": "the Materials Project"}, {"formula": "CaSe", "space_group": "Fm-3m", "share_of_atoms": 0.25, "formation_energy_eV_per_atom": -2.337, "structure_is_from": "the Materials Project"}], "energy_above_that_mixture_meV_per_atom": 34}, "structure": {"cell": {"a": 8.573, "b": 12.084, "c": 4.255}, "sites": [["Ca", "2a", 0, 0, 0], ["La", "2b", 0.5, 0, 0], ["La", "4f", 0.25, 0.25, 0.5], ["Se", "4h", 0.2408, 0, 0.5], ["Se", "4i", 0, 0.2447, 0]], "relaxed_in": "r²SCAN+rVV10", "before_relaxation": {"source": "a calculated one from the Alexandria database", "space_group": "Cmmm", "cell": {"a": 8.63, "b": 12.136, "c": 4.27}, "sites": [["Ca", "2a", 0, 0, 0], ["La", "2b", 0.5, 0, 0], ["La", "4f", 0.25, 0.25, 0.5], ["Se", "4h", 0.2421, 0, 0.5], ["Se", "4i", 0, 0.2451, 0]]}}, "notes_on_the_results": {"notes": ["Through its 6 Se, Ca shares edges with 2 Ca and 10 La, and corners with 6 La. Through its 6 Se, La1 shares edges with 2 Ca and 10 La, and corners with 6 Ca. Through its 6 Se, La2 shares edges with 4 Ca and 8 La, and corners with 6 La (La–Se–La 177 to 178°).", "No lower state came from starting with parallel or opposed spins."], "on_the_method": {"known_error": "On compounds with a large volume per atom in our tests, it missed measured formation enthalpies by 0.06 eV per atom and volumes by 1.7% on average. Its competing phases and elements may have used any of our builds. Put on one zero, their energies agreed within 0.13 meV per atom in nine of ten, but about one magnetic run in fifty ended in another state."}}, "run_times": {"relaxation_and_ground_state": ["The learned potential PET-MAD, first guess at the structure, which DFT may not use (8 atoms): 15 s on 4 vCPUs (AMD EPYC).", "r²SCAN+rVV10 single point, 7 runs (8 atoms): from 10 s (128 k-points, spin-polarised, light settings) to 21 s (384 k-points) on 4 vCPUs (AMD EPYC), summing to 1.8 min.", "r²SCAN+rVV10 single point, 4 runs (spin-polarised, light settings): from 9 s (8 atoms, 128 k-points) to 15 s (16 atoms, 64 k-points) on 16 vCPUs (AMD EPYC), summing to 50 s.", "r²SCAN+rVV10 relaxation, 2 runs (8 atoms, 4 steps): 7 s (180 k-points) and 11 s (384 k-points) on 16 vCPUs (AMD EPYC).", "r²SCAN+rVV10 single point with band energies (8 atoms, 224 k-points, bands at 168 k-points): 12 s on 16 vCPUs (AMD EPYC).", "Together these used 30 vCPU-minutes."]}}